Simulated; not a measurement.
{"formula": "Na6Nb8O15(PO4)5", "space_group": "R32", "property": "effective masses", "method": {"name": "r²SCAN without spin–orbit coupling or phonons, as the bare bands' conductivity masses, averaged over each edge's carriers at 300 K", "program": "The DFT code and BoltzTraP2 26.3.1", "known_error": "Our tests don't cover masses that fail their checks, or that are from a gap under 0.1 eV."}, "notes": ["Carrier masses, by BoltzTraP2 on the DFT code's bands in r²SCAN without spin–orbit coupling, whose gap is 0.09 eV. They are averaged over the carriers in all of a band edge's valleys at 300 K, with one relaxation time. Below, k is in the reciprocal axes of the conventional cell. The figures in these notes are only a guide, and aren't given as values.", "Values are capped at 50 mₑ. A heavier mass is only rough, and the interpolation's noise can make it far too light.", "The remaining notes are on the crystal's structure and ground state.", "r²SCAN can choose the wrong magnetic order, or give one to a crystal that really has none."], "caution": "Some of these results are doubtful; see the notes after them.", "structure": {"cell": {"a": 8.933, "c": 30.089}, "sites": [["Na", "9d", 0.7853, 0, 0], ["Na", "9e", 0.5748, 0, 0.5], ["Nb", "6c", 0, 0, 0.2634], ["Nb", "18f", 0.01, 0.243, 0.5633], ["P", "6c", 0, 0, 0.0955], ["P", "9d", 0.4393, 0, 0], ["O", "6c", 0, 0, 0.0457], ["O", "9e", 0.2335, 0, 0.5], ["O", "18f", 0.015, 0.8307, 0.4309], ["O", "18f", 0.0228, 0.1949, 0.7676], ["O", "18f", 0.0387, 0.2903, 0.6315], ["O", "18f", 0.059, 0.859, 0.3105], ["O", "18f", 0.076, 0.183, 0.1156]], "relaxed_in": "r²SCAN", "starting_structure": "a measured one from the Crystallography Open Database"}, "values": {"electron_mass_mₑ": null, "hole_mass_mₑ": null}, "ground_state": {"method": "r²SCAN", "program": "dft", "energy_above_hull_meV_per_atom": 0, "magnetic_order": "ferromagnetic", "kind_of_order_is_decided_in_this_method": false}, "notes_on_the_results": {"notes": ["Electrons, whose edge lies at the zone-boundary point k = (0, 0.5, 1): 6.31 mₑ in the ab plane and 27.8 along c, with a harmonic mean of 8.50. Their density-of-states mass, that of one band with both spins which would hold as many carriers as all their valleys do, is 6.56 mₑ. At the edge's own wavevector, the next band of its spin lies 0.16 eV higher. Among the states within 0.1 eV of the edge, that vertical distance falls to about 0.01 eV. The other spin's edge lies about 0.15 eV higher.", "Holes, whose edge lies at a point near k = (0.35, 0.35, 0): 4.49 mₑ in the ab plane and 56 along c, with a harmonic mean of 6.47. Their density-of-states mass, that of one band with both spins which would hold as many carriers as all their valleys do, is 5.12 mₑ. At the edge's own wavevector, the next band of its spin lies 3.18 eV lower. Among the states within 0.1 eV of the edge, that vertical distance falls to about 3.06 eV. The other spin's edge lies about 3.14 eV lower.", "With a gap under 0.1 eV the masses are unsure, since a slight error in the levels could close it, or change a light mass greatly.", "The remaining notes are on the crystal's structure and ground state.", "In r²SCAN, a gap as narrow as this crystal's is often half the real one, or less."]}, "run_times": {"this_property": ["r²SCAN single point with band energies, 6 runs (54 atoms, 196 k-points, spin-polarised): from 51 s (bands at 1 k-point) to 8.6 min (bands at 320 k-points) on 16 vCPUs (AMD EPYC), summing to 24 min.", "BoltzTraP2, band interpolation and Boltzmann transport (54 atoms, 6 bands, 108 irreducible k-points): 4 s on 4 vCPUs (AMD EPYC).", "Together these used 6.3 vCPU-hours."]}}